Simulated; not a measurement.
{"step": "MoCl5* + SiCl3* → MoCl4* + SiCl4*", "face": "Mo₅Si₃(110)", "about": "Part of a network of reactions for the thermal atomic layer deposition of Mo5Si3 on itself. The slab was cut from the crystal at rev-vdW-DF2's lattice (a = 9.661, c = 4.905 Å), and is 6.8 Å thick, with its lowest 39% of atoms held and Si outermost. In rev-vdW-DF2 it had the lowest surface energy of 18 endings of 3 low-index faces that aren't polar, each in its smallest cell, at chemical potentials midway between those of the film's equilibria with its two neighbouring solids. In rev-vdW-DF2's tests of this slab with Cl, CO and an adatom, a finer k-mesh than the energies' moved an energy of adsorption by up to 0.01 eV (0.7%), a wider cell (where the site was the same) by 0.010 eV (0.5%), and more held layers by 0.11 eV (5.8%), where the percentages are of those energies' mean size.", "method": "Plane-wave PAW DFT in our DFT code. rev-vdW-DF2 made the structures and vibrations, from starts that learned potentials proposed, and r²SCAN+rVV10, optB88-vdW and RPBE are single points on those structures. optB88-vdW is close kin to rev-vdW-DF2, so their agreement shows little, and RPBE has no dispersion, so it binds large fragments too weakly. A star marks what is adsorbed. Each fragment is alone in its cell on a clean face, where a film that grows is crowded and rough. Energies are electronic, with no zero-point energy unless they say so. The slab is Mo30Si24, with its lowest 21 atoms held, in a cell of 1.01 nm² by 22.5 Å, with a dipole correction. Its k-mesh is 2×2 shifted for structures and 3×3 for energies, which are extrapolated from a Gaussian smearing of 0.2 eV. Each energy had a search for lower electronic states. rev-vdW-DF2's also tested for a magnet, and the other methods have spin only where it found one. Reactants and products are each at their lowest found, and apart, from runs that aren't among those timed here. For a metal complex that any cycle doses, a whole silane, H2, O2, O3 and N2O, that is only among the forms in which it lands from the gas.", "search": "The learned potential PET-MAD began 36 scans and 80 guesses with the bonds half made, and refined the lowest.", "known_errors": ["Against 9 binding energies of H, O and small molecules on Ru, Rh and Ir, derived from measurements, the mean absolute error was 0.33 eV (29% of the mean size) in rev-vdW-DF2, 0.49 (43%) in r²SCAN+rVV10, 0.33 (29%) in optB88-vdW and 0.29 (25%) in RPBE. In rev-vdW-DF2, all of them were too strong. RPBE's error is mostly that of NH₃ and two alkanes, which it binds too weakly or not at all. In rev-vdW-DF2, 7 differences between them of over 0.2 eV (0.61 on average) were 25% off, and 100% had the right sign. So rev-vdW-DF2 missed our pass mark (0.2 eV and 25%, with differences under 50% off and 85% right in sign). Trends between faces are barely tested. No measured case had a halogen, a precursor or a large ligand, or was on Mo or a compound.", "In all 26 whole reactions that were checked against tabulated enthalpies (of metal halides, carbonyls and RuO₄), all four methods put the way from the gaseous precursor to the film too far uphill, by a mean 1.6 to 1.9 eV a molecule (47% to 57% of the mean size). Their spread doesn't show this error, and how it's shared among the steps is unknown.", "A random 162 steps were searched again on PET-MAD alone, about three times as hard and from another seed. In rev-vdW-DF2 its top was over 0.1 eV lower (about 14% of a typical barrier) in 24, and that much higher in 11. Only 10 of the lower ones were converged saddles that lead to the products, and those were at most 0.5 eV lower.", "As a test of the program alone, VASP made r²SCAN+rVV10 single points on the same structures for 1099 steps of smaller fragments without spin. Its barriers differed from our DFT code's by a mean 0.004 eV (0.6% of their mean size), and by at most 0.03."], "outcome": "Its barrier is unknown, which doesn't show that the step is slow. The search with the potential found no path from these reactants to these products.", "reaction_energy_eV": {"rev-vdW-DF2": 0.49, "r²SCAN+rVV10": 0.4, "optB88-vdW": 0.39, "RPBE": -0.3, "range": "0.79 eV, 200% of their mean size (0.10 eV without RPBE)", "signs": "differ, but only by RPBE's"}, "notes": ["SiCl4* is taken as it lands from the gas, with no full bond from its Si to the slab. A form with one may be much lower, and may be the one in which it lands on another face."], "doubts": ["Some of these results are doubtful; see the notes after them."], "notes_on_the_results": {"doubts": ["MoCl4* is 0.79 eV higher in rev-vdW-DF2 in the lowest pose found with no bond past the usual limit."]}, "run_times": ["a search for a fragment's poses with the learned potential PET-MAD (96 atoms): 3,224 s on 16 vCPUs (Intel Xeon).", "a search for a step's saddles with the learned potential PET-MAD (100 atoms): 3,576 s on 16 vCPUs (AMD EPYC)."]}